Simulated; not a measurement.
{"formula": "Cs2CrUO6(IO3)2", "space_group": "P2_1/c", "property": "relaxed structure and formation energy", "method": {"name": "r²SCAN", "program": "dft", "known_error": "On compounds of Pa to Cm in our tests, with or without rVV10, it missed over 50 measured formation enthalpies by 0.07 to 0.08 eV per atom and 147 volumes by 2.2% on average. Its competing phases and elements may have used any of our builds. Put on one zero, their energies agreed within 0.13 meV per atom in nine of ten, but about one magnetic run in fifty ended in another state."}, "notes": ["A learned potential took the relaxation's first steps, and DFT finished it. No distortion of lower symmetry was looked for, except any that an order of spins or orbitals brings, so the crystal may be unstable against one.", "The values with spin–orbit coupling rest on a further run, with no atom moved. All the others leave it out. With Pa to Cm we haven't tested the coupling's effect on the formation energy against measurement, and it can differ much between functionals and between programs.", "The hull is built from a list of measured and predicted phases of these elements, in the same method. Most of those were relaxed by a learned potential and then loosely by DFT, which in a few left the potential's cell as it was.", "In our tests the cohesive energies of 22 transition metals missed by 0.4 eV per atom on average, and a compound carries its elements' errors in proportion.", "In our tests the cohesive energies of Th to Cm missed by up to 1 eV per atom.", "A label such as Cs1 counts that element's sites, in the structure's order.", "Our list of phases has no other structure of this formula, so none was compared.", "Uranium has no stable isotope, so this crystal is radioactive.", "Where empty 5f levels set the gap, that in r²SCAN can be far narrower than a hybrid functional's, and we haven't tested it against measurement.", "With spin–orbit coupling a gap in r²SCAN is usually too narrow, so it needn't be nearer the real one than the gap without."], "caution": "Some of these results are doubtful; see the notes after them.", "structure": {"cell": {"a": 7.435, "b": 8.247, "c": 23.356, "beta": 107.82}, "sites": [["Cs", "4e", 0.0451, 0.1103, 0.3208], ["Cs", "4e", 0.3018, 0.6178, 0.0464], ["Cr", "4e", 0.2171, 0.113, 0.9804], ["U", "4e", 0.1279, 0.1542, 0.1329], ["I", "4e", 0.383, 0.6674, 0.3855], ["I", "4e", 0.4771, 0.1833, 0.7762], ["O", "4e", 0.0775, 0.2387, 0.4538], ["O", "4e", 0.0817, 0.1462, 0.6012], ["O", "4e", 0.1357, 0.5602, 0.4423], ["O", "4e", 0.1458, 0.6784, 0.3301], ["O", "4e", 0.1712, 0.5491, 0.6632], ["O", "4e", 0.2355, 0.2415, 0.7292], ["O", "4e", 0.2455, 0.4121, 0.5542], ["O", "4e", 0.3876, 0.634, 0.9167], ["O", "4e", 0.4093, 0.1362, 0.842], ["O", "4e", 0.4145, 0.6226, 0.2017], ["O", "4e", 0.4188, 0.151, 0.9729], ["O", "4e", 0.4711, 0.2076, 0.1642]], "relaxed_in": "r²SCAN", "before_relaxation": {"source": "a measured one from the Crystallography Open Database", "space_group": "P2_1/c", "cell": {"a": 7.393, "b": 8.135, "c": 23.249, "beta": 107.89}, "sites": [["Cs", "4e", 0.0446, 0.111, 0.3187], ["Cs", "4e", 0.3014, 0.6199, 0.0463], ["Cr", "4e", 0.2175, 0.1103, 0.9803], ["U", "4e", 0.1285, 0.158, 0.1322], ["I", "4e", 0.3818, 0.6715, 0.3852], ["I", "4e", 0.4753, 0.1826, 0.7765], ["O", "4e", 0.0755, 0.2402, 0.453], ["O", "4e", 0.0839, 0.1412, 0.6011], ["O", "4e", 0.1379, 0.5681, 0.4428], ["O", "4e", 0.1438, 0.685, 0.3296], ["O", "4e", 0.1677, 0.5461, 0.6621], ["O", "4e", 0.2331, 0.2373, 0.7294], ["O", "4e", 0.2492, 0.4125, 0.5548], ["O", "4e", 0.3885, 0.6292, 0.9174], ["O", "4e", 0.4095, 0.1352, 0.8427], ["O", "4e", 0.4164, 0.6207, 0.2022], ["O", "4e", 0.4188, 0.1491, 0.9722], ["O", "4e", 0.4714, 0.2117, 0.1642]]}}, "values": {"formation_energy_eV_per_atom": -1.716, "energy_above_hull_meV_per_atom": 0, "cohesive_energy_eV_per_atom": 4.32, "band_gap_eV": 2.25, "gap_is_direct": true, "least_direct_gap_eV": 2.25, "density_g_per_cm3": 4.88, "volume_Å3_per_atom": 18.94, "magnetic_order": "none", "formation_energy_with_spin_orbit_eV_per_atom": -1.716, "band_gap_with_spin_orbit_eV": 2.09, "least_direct_gap_with_spin_orbit_eV": 2.09, "dimensions_of_bonding": 3, "is_polar": false, "nearest_neighbours_Å": {"Cr–O": 1.59, "I–O": 1.79, "U–O": 1.79, "Cs–O": 2.95}, "neighbours": {"Cs1 and Cs2": "10 O at 2.95 to 3.75 Å [more O from 3.91 Å]", "Cr": "4 O at 1.59 to 1.69 Å [CrO₄ tetrahedron]", "U": "7 O (2 at 1.79 to 1.81 and 5 at 2.31 to 2.47 Å, the nearest two 179° apart) [distorted UO₇ pentagonal bipyramid]", "I1 and I2": "3 O at 1.79 to 1.86 Å [IO₃ trigonal pyramid]", "O1": "1 Cr at 1.60 Å and 3 Cs (1 at 2.99, 1 at 3.22 and 1 at 3.73 Å)", "O2": "1 U at 1.79 Å and 3 Cs (1 at 3.12, 1 at 3.22 and 1 at 3.75 Å)", "O3": "1 Cr at 1.69 Å, 1 U at 2.33 Å and 1 Cs at 3.56 Å", "O4": "1 I at 1.84 Å, 1 U at 2.45 Å and 2 Cs at 3.42 and 3.63 Å", "O5": "1 U at 1.81 Å and 1 Cs at 3.31 Å", "O6": "1 I at 1.86 Å, 1 U at 2.31 Å and 2 Cs at 3.15 and 3.56 Å", "O7": "1 Cr at 1.68 Å and 1 U at 2.33 Å", "O8": "1 I at 1.79 Å and 3 Cs (1 at 3.03, 1 at 3.28 and 1 at 3.47 Å)", "O9 and O10": "1 I at 1.79 to 1.80 Å and 2 Cs at 3.30 to 3.48 Å", "O11": "1 Cr at 1.59 Å and 1 Cs at 2.95 Å", "O12": "1 I at 1.84 Å and 1 U at 2.47 Å"}, "shortest_distances_of_other_pairs_Å": {"Cr–U": 3.78, "Cs–I": 4.04}, "lowest_mixture_of_other_formulas": [{"formula": "UO2(IO3)2", "space_group": "P2_1/c", "share_of_atoms": 0.306, "formation_energy_eV_per_atom": -1.374, "structure_is_from": "the Materials Project"}, {"formula": "CsIO3", "space_group": "Pmn2_1", "share_of_atoms": 0.278, "formation_energy_eV_per_atom": -1.02, "structure_is_from": "the Materials Project"}, {"formula": "CsCrUO6", "space_group": "P2_1/c", "share_of_atoms": 0.25, "formation_energy_eV_per_atom": -2.704, "structure_is_from": "the Materials Project"}, {"formula": "Cs2Cr2O7", "space_group": "C2/c", "share_of_atoms": 0.153, "formation_energy_eV_per_atom": -2.046, "structure_is_by_analogy": true}, {"formula": "O2", "space_group": "C2/m", "share_of_atoms": 0.014, "formation_energy_eV_per_atom": -0.028, "structure_is_from": "the Materials Project"}], "energy_above_that_mixture_meV_per_atom": -24}, "measured": ["Measured at 193 K: a = 7.393 Å, b = 8.135 Å, c = 23.249 Å and β = 107.89° (Sykora et al., Inorganic Chemistry, 2002; COD 4318641). The relaxed volume is 2.5% larger. In the measured cell, the relaxed fractional coordinates put every atom within 0.07 Å of its measured place.", "Measured: volume 18.48 Å³/atom (193 K, diffraction)."], "notes_on_the_results": {"notes": ["Through its 4 O, Cr shares corners with 2 U. Through its 7 O, U shares corners with 2 Cr and 3 I. Through its 3 O, I1 shares corners with 2 U. Through its 3 O, I2 shares a corner with 1 U. That count leaves out Cs.", "The formation energy is relative to bcc Cs, antiferromagnetic bcc Cr, α-U, solid I₂ and O₂ molecules.", "The relaxed crystal is itself among the listed phases, and the Materials Project or the COD lists a sample in its space group.", "No moments survive from a start with parallel spins.", "The band gap is direct, at Γ.", "Its band edges weren't searched for again with spin–orbit coupling, so its gap with that may be too wide."]}, "run_times": {"relaxation_and_ground_state": ["The learned potential PET-OMat, first guess at the structure, which DFT may not use (72 atoms): 19 s on 4 vCPUs (AMD EPYC).", "r²SCAN single point, 3 runs (72 atoms): from 31 s (9 k-points) to 61 s (32 k-points) on 16 vCPUs (Intel Xeon), summing to 2.1 min.", "r²SCAN relaxation (72 atoms, 9 k-points, 9 steps): 5.5 min on 16 vCPUs (Intel Xeon).", "r²SCAN single point with band energies, 2 runs (72 atoms, 9 k-points): 1.7 min (bands at 27 k-points) and 2.5 min (bands at 55 k-points) on 16 vCPUs (Intel Xeon).", "r²SCAN+SOC single point with band energies (72 atoms, 9 k-points, bands at 12 k-points): 89 s on 16 vCPUs (AMD EPYC).", "Together these used 3.6 vCPU-hours."]}}